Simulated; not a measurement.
{"series": "on β-Si₃N₄(0001) with 6.0 NH₂ and 6.0 NH per nm²: MEt₃ binds at N–H and loses Et as C₂H₆", "what_changes": "the central atom M", "about": "These values are gathered from the members' own records, and the series may have further members that aren't given here. A pair of members is compared in the methods that have both. The methods disagree on it if two put it in opposite orders, each by more than any stated margin, and it's otherwise too close to tell if one is within that margin. Signs are counted likewise. A percentage is null where the mean size is within the margin. Agreement between methods doesn't show that they're right.", "quantities": [{"quantity": "the barrier from the lowest earlier minimum on the surface to the saddle, in eV", "methods_and_checks": ["Plane-wave PAW DFT on slabs in the DFT code, with no zero-point terms. A learned potential proposed the structures, r²SCAN+rVV10 converged them, and any other method is a single point on those. This sort of step missed our check against measurements. Against 4 measured apparent activation energies, of silanes with silica's OH and of water with Al–CH₃, with zero-point terms added, r²SCAN+rVV10 was off by 0.27 eV on average (31% of their mean size), and too low in 2. On the same structures the error was 0.26 eV (30%) in HSE06-D3(BJ), 0.28 eV (33%) in rev-vdW-DF2, 0.48 eV (56%) in RPBE. Of 5 differences over 0.3 eV between those cases, r²SCAN+rVV10 had the right sign in 3, and was off by 0.45 eV (55%) on average. One reference was measured in supercritical CO₂, and one is our slope through two measured rates. No barrier of a metal precursor, or on a nitride, was checked. As a rough test of energies, one molecule's ligand exchanges in r²SCAN+rVV10 released this share of a whole cycle's measured heat, which includes the film's condensation: 72% for Al₂O₃. RPBE has no dispersion term, so can put a state that dispersion binds, as it does a large adsorbed molecule, far too high. The methods' agreement is therefore also counted without it. A value “on a cluster” is a hybrid's on the slab, corrected to the named method on a cluster that is cut from it, and so isn't independent of that hybrid's."], "members": [{"member": "Al (monomer)", "r²SCAN+rVV10": 1.15, "CCSD(T) on a cluster": 1.36, "HSE06-D3(BJ)": 1.2, "rev-vdW-DF2": 1.1, "RPBE": 1.2, "ωB97M-V": 1.34}, {"member": "Ga", "r²SCAN+rVV10": 1.37, "CCSD(T) on a cluster": 1.58, "HSE06-D3(BJ)": 1.38, "rev-vdW-DF2": 1.29, "RPBE": 1.36, "ωB97M-V": 1.57}], "agreement": {"margin": 0.03, "all methods but CCSD(T) on a cluster and RPBE": {"on_each_member's_sign": {"agree": 2, "disagree": 0}, "on_each_pair's_order": {"agree": 1, "disagree": 0}}, "all methods": {"on_each_member's_sign": {"agree": 2, "disagree": 0}, "on_each_pair's_order": {"agree": 1, "disagree": 0}}, "HSE06-D3(BJ) against r²SCAN+rVV10": {"on_each_member's_sign": {"agree": 2, "disagree": 0}, "on_each_pair's_order": {"agree": 1, "disagree": 0}, "mean_difference": 0.03, "mean_absolute_difference_as_percent_of_the_mean_size": 2.4, "mean_absolute_difference_in_changes_between_members_as_percent_of_their_mean_size": 18.2}, "rev-vdW-DF2 against r²SCAN+rVV10": {"on_each_member's_sign": {"agree": 2, "disagree": 0}, "on_each_pair's_order": {"agree": 1, "disagree": 0}, "mean_difference": -0.065, "mean_absolute_difference_as_percent_of_the_mean_size": 5.2, "mean_absolute_difference_in_changes_between_members_as_percent_of_their_mean_size": 13.6}, "ωB97M-V against r²SCAN+rVV10": {"on_each_member's_sign": {"agree": 2, "disagree": 0}, "on_each_pair's_order": {"agree": 1, "disagree": 0}, "mean_difference": 0.195, "mean_absolute_difference_as_percent_of_the_mean_size": 15.5, "mean_absolute_difference_in_changes_between_members_as_percent_of_their_mean_size": 4.5}, "CCSD(T) on a cluster against r²SCAN+rVV10": {"on_each_member's_sign": {"agree": 2, "disagree": 0}, "on_each_pair's_order": {"agree": 1, "disagree": 0}, "mean_difference": 0.21, "mean_absolute_difference_as_percent_of_the_mean_size": 16.7, "mean_absolute_difference_in_changes_between_members_as_percent_of_their_mean_size": 0.0}, "RPBE against r²SCAN+rVV10": {"on_each_member's_sign": {"agree": 2, "disagree": 0}, "on_each_pair's_order": {"agree": 1, "disagree": 0}, "mean_difference": 0.02, "mean_absolute_difference_as_percent_of_the_mean_size": 2.4, "mean_absolute_difference_in_changes_between_members_as_percent_of_their_mean_size": 27.3}}}, {"quantity": "the largest rise on the whole way from the reactants to the products, any desorption included, in eV", "methods_and_checks": ["Plane-wave PAW DFT on slabs in the DFT code, with no zero-point terms. A learned potential proposed the structures, r²SCAN+rVV10 converged them, and any other method is a single point on those. This sort of step missed our check against measurements. Against 4 measured apparent activation energies, of silanes with silica's OH and of water with Al–CH₃, with zero-point terms added, r²SCAN+rVV10 was off by 0.27 eV on average (31% of their mean size), and too low in 2. On the same structures the error was 0.26 eV (30%) in HSE06-D3(BJ), 0.28 eV (33%) in rev-vdW-DF2, 0.48 eV (56%) in RPBE. Of 5 differences over 0.3 eV between those cases, r²SCAN+rVV10 had the right sign in 3, and was off by 0.45 eV (55%) on average. One reference was measured in supercritical CO₂, and one is our slope through two measured rates. No barrier of a metal precursor, or on a nitride, was checked. As a rough test of energies, one molecule's ligand exchanges in r²SCAN+rVV10 released this share of a whole cycle's measured heat, which includes the film's condensation: 72% for Al₂O₃. RPBE has no dispersion term, so can put a state that dispersion binds, as it does a large adsorbed molecule, far too high. The methods' agreement is therefore also counted without it. A value “on a cluster” is a hybrid's on the slab, corrected to the named method on a cluster that is cut from it, and so isn't independent of that hybrid's."], "members": [{"member": "Al (monomer)", "r²SCAN+rVV10": 1.15, "CCSD(T) on a cluster": 1.36, "HSE06-D3(BJ)": 1.2, "rev-vdW-DF2": 1.1, "RPBE": 1.2, "ωB97M-V": 1.34}, {"member": "Ga", "r²SCAN+rVV10": 1.37, "CCSD(T) on a cluster": 1.58, "HSE06-D3(BJ)": 1.38, "rev-vdW-DF2": 1.29, "RPBE": 1.6, "ωB97M-V": 1.57}], "agreement": {"margin": 0.03, "all methods but CCSD(T) on a cluster and RPBE": {"on_each_member's_sign": {"agree": 2, "disagree": 0}, "on_each_pair's_order": {"agree": 1, "disagree": 0}}, "all methods": {"on_each_member's_sign": {"agree": 2, "disagree": 0}, "on_each_pair's_order": {"agree": 1, "disagree": 0}}, "HSE06-D3(BJ) against r²SCAN+rVV10": {"on_each_member's_sign": {"agree": 2, "disagree": 0}, "on_each_pair's_order": {"agree": 1, "disagree": 0}, "mean_difference": 0.03, "mean_absolute_difference_as_percent_of_the_mean_size": 2.4, "mean_absolute_difference_in_changes_between_members_as_percent_of_their_mean_size": 18.2}, "rev-vdW-DF2 against r²SCAN+rVV10": {"on_each_member's_sign": {"agree": 2, "disagree": 0}, "on_each_pair's_order": {"agree": 1, "disagree": 0}, "mean_difference": -0.065, "mean_absolute_difference_as_percent_of_the_mean_size": 5.2, "mean_absolute_difference_in_changes_between_members_as_percent_of_their_mean_size": 13.6}, "ωB97M-V against r²SCAN+rVV10": {"on_each_member's_sign": {"agree": 2, "disagree": 0}, "on_each_pair's_order": {"agree": 1, "disagree": 0}, "mean_difference": 0.195, "mean_absolute_difference_as_percent_of_the_mean_size": 15.5, "mean_absolute_difference_in_changes_between_members_as_percent_of_their_mean_size": 4.5}, "CCSD(T) on a cluster against r²SCAN+rVV10": {"on_each_member's_sign": {"agree": 2, "disagree": 0}, "on_each_pair's_order": {"agree": 1, "disagree": 0}, "mean_difference": 0.21, "mean_absolute_difference_as_percent_of_the_mean_size": 16.7, "mean_absolute_difference_in_changes_between_members_as_percent_of_their_mean_size": 0.0}, "RPBE against r²SCAN+rVV10": {"on_each_member's_sign": {"agree": 2, "disagree": 0}, "on_each_pair's_order": {"agree": 1, "disagree": 0}, "mean_difference": 0.14, "mean_absolute_difference_as_percent_of_the_mean_size": 11.1, "mean_absolute_difference_in_changes_between_members_as_percent_of_their_mean_size": 81.8}}}, {"quantity": "the saddle's energy from the gas, in eV", "methods_and_checks": ["Plane-wave PAW DFT on slabs in the DFT code, with no zero-point terms. A learned potential proposed the structures, r²SCAN+rVV10 converged them, and any other method is a single point on those. This sort of step missed our check against measurements. Against 4 measured apparent activation energies, of silanes with silica's OH and of water with Al–CH₃, with zero-point terms added, r²SCAN+rVV10 was off by 0.27 eV on average (31% of their mean size), and too low in 2. On the same structures the error was 0.26 eV (30%) in HSE06-D3(BJ), 0.28 eV (33%) in rev-vdW-DF2, 0.48 eV (56%) in RPBE. Of 5 differences over 0.3 eV between those cases, r²SCAN+rVV10 had the right sign in 3, and was off by 0.45 eV (55%) on average. One reference was measured in supercritical CO₂, and one is our slope through two measured rates. No barrier of a metal precursor, or on a nitride, was checked. As a rough test of energies, one molecule's ligand exchanges in r²SCAN+rVV10 released this share of a whole cycle's measured heat, which includes the film's condensation: 72% for Al₂O₃. RPBE has no dispersion term, so can put a state that dispersion binds, as it does a large adsorbed molecule, far too high. The methods' agreement is therefore also counted without it. A value “on a cluster” is a hybrid's on the slab, corrected to the named method on a cluster that is cut from it, and so isn't independent of that hybrid's."], "members": [{"member": "Al (monomer)", "r²SCAN+rVV10": -0.48, "CCSD(T) on a cluster": -0.32, "HSE06-D3(BJ)": -0.52, "rev-vdW-DF2": -0.32, "RPBE": 0.95, "ωB97M-V": -0.29}, {"member": "Ga", "r²SCAN+rVV10": 0.16, "CCSD(T) on a cluster": 0.31, "HSE06-D3(BJ)": 0.12, "rev-vdW-DF2": 0.3, "RPBE": 1.6, "ωB97M-V": 0.34}], "agreement": {"margin": 0.03, "all methods but CCSD(T) on a cluster and RPBE": {"on_each_member's_sign": {"agree": 2, "disagree": 0}, "on_each_pair's_order": {"agree": 1, "disagree": 0}}, "all methods": {"on_each_member's_sign": {"agree": 1, "disagree": 1}, "on_each_pair's_order": {"agree": 1, "disagree": 0}}, "HSE06-D3(BJ) against r²SCAN+rVV10": {"on_each_member's_sign": {"agree": 2, "disagree": 0}, "on_each_pair's_order": {"agree": 1, "disagree": 0}, "mean_difference": -0.04, "mean_absolute_difference_as_percent_of_the_mean_size": 12.5, "mean_absolute_difference_in_changes_between_members_as_percent_of_their_mean_size": 0.0}, "rev-vdW-DF2 against r²SCAN+rVV10": {"on_each_member's_sign": {"agree": 2, "disagree": 0}, "on_each_pair's_order": {"agree": 1, "disagree": 0}, "mean_difference": 0.15, "mean_absolute_difference_as_percent_of_the_mean_size": 46.9, "mean_absolute_difference_in_changes_between_members_as_percent_of_their_mean_size": 3.1}, "ωB97M-V against r²SCAN+rVV10": {"on_each_member's_sign": {"agree": 2, "disagree": 0}, "on_each_pair's_order": {"agree": 1, "disagree": 0}, "mean_difference": 0.185, "mean_absolute_difference_as_percent_of_the_mean_size": 57.8, "mean_absolute_difference_in_changes_between_members_as_percent_of_their_mean_size": 1.6}, "CCSD(T) on a cluster against r²SCAN+rVV10": {"on_each_member's_sign": {"agree": 2, "disagree": 0}, "on_each_pair's_order": {"agree": 1, "disagree": 0}, "mean_difference": 0.155, "mean_absolute_difference_as_percent_of_the_mean_size": 48.4, "mean_absolute_difference_in_changes_between_members_as_percent_of_their_mean_size": 1.6}, "RPBE against r²SCAN+rVV10": {"on_each_member's_sign": {"agree": 1, "disagree": 1}, "on_each_pair's_order": {"agree": 1, "disagree": 0}, "mean_difference": 1.44, "mean_absolute_difference_as_percent_of_the_mean_size": 448.4, "mean_absolute_difference_in_changes_between_members_as_percent_of_their_mean_size": 1.6}}}, {"quantity": "the adsorption energy, in eV", "methods_and_checks": ["Plane-wave PAW DFT on slabs in the DFT code, with no zero-point terms. A learned potential proposed the structures, r²SCAN+rVV10 converged them, and any other method is a single point on those. This sort of step missed our check against measurements. Against 4 measured apparent activation energies, of silanes with silica's OH and of water with Al–CH₃, with zero-point terms added, r²SCAN+rVV10 was off by 0.27 eV on average (31% of their mean size), and too low in 2. On the same structures the error was 0.26 eV (30%) in HSE06-D3(BJ), 0.28 eV (33%) in rev-vdW-DF2, 0.48 eV (56%) in RPBE. Of 5 differences over 0.3 eV between those cases, r²SCAN+rVV10 had the right sign in 3, and was off by 0.45 eV (55%) on average. One reference was measured in supercritical CO₂, and one is our slope through two measured rates. No barrier of a metal precursor, or on a nitride, was checked. As a rough test of energies, one molecule's ligand exchanges in r²SCAN+rVV10 released this share of a whole cycle's measured heat, which includes the film's condensation: 72% for Al₂O₃. RPBE has no dispersion term, so can put a state that dispersion binds, as it does a large adsorbed molecule, far too high. The methods' agreement is therefore also counted without it. A value “on a cluster” is a hybrid's on the slab, corrected to the named method on a cluster that is cut from it, and so isn't independent of that hybrid's."], "members": [{"member": "Al (monomer)", "r²SCAN+rVV10": -1.63, "CCSD(T) on a cluster": -1.67, "HSE06-D3(BJ)": -1.72, "rev-vdW-DF2": -1.42, "RPBE": -0.24, "ωB97M-V": -1.63}, {"member": "Ga", "r²SCAN+rVV10": -1.21, "CCSD(T) on a cluster": -1.27, "HSE06-D3(BJ)": -1.26, "rev-vdW-DF2": -0.99, "RPBE": 0.24, "ωB97M-V": -1.23}], "agreement": {"margin": 0.03, "all methods but CCSD(T) on a cluster and RPBE": {"on_each_member's_sign": {"agree": 2, "disagree": 0}, "on_each_pair's_order": {"agree": 1, "disagree": 0}}, "all methods": {"on_each_member's_sign": {"agree": 1, "disagree": 1}, "on_each_pair's_order": {"agree": 1, "disagree": 0}}, "HSE06-D3(BJ) against r²SCAN+rVV10": {"on_each_member's_sign": {"agree": 2, "disagree": 0}, "on_each_pair's_order": {"agree": 1, "disagree": 0}, "mean_difference": -0.07, "mean_absolute_difference_as_percent_of_the_mean_size": 4.9, "mean_absolute_difference_in_changes_between_members_as_percent_of_their_mean_size": 9.5}, "rev-vdW-DF2 against r²SCAN+rVV10": {"on_each_member's_sign": {"agree": 2, "disagree": 0}, "on_each_pair's_order": {"agree": 1, "disagree": 0}, "mean_difference": 0.215, "mean_absolute_difference_as_percent_of_the_mean_size": 15.1, "mean_absolute_difference_in_changes_between_members_as_percent_of_their_mean_size": 2.4}, "ωB97M-V against r²SCAN+rVV10": {"on_each_member's_sign": {"agree": 2, "disagree": 0}, "on_each_pair's_order": {"agree": 1, "disagree": 0}, "mean_difference": -0.01, "mean_absolute_difference_as_percent_of_the_mean_size": 0.7, "mean_absolute_difference_in_changes_between_members_as_percent_of_their_mean_size": 4.8}, "CCSD(T) on a cluster against r²SCAN+rVV10": {"on_each_member's_sign": {"agree": 2, "disagree": 0}, "on_each_pair's_order": {"agree": 1, "disagree": 0}, "mean_difference": -0.05, "mean_absolute_difference_as_percent_of_the_mean_size": 3.5, "mean_absolute_difference_in_changes_between_members_as_percent_of_their_mean_size": 4.8}, "RPBE against r²SCAN+rVV10": {"on_each_member's_sign": {"agree": 1, "disagree": 1}, "on_each_pair's_order": {"agree": 1, "disagree": 0}, "mean_difference": 1.42, "mean_absolute_difference_as_percent_of_the_mean_size": 100.0, "mean_absolute_difference_in_changes_between_members_as_percent_of_their_mean_size": 14.3}}}, {"quantity": "the reaction energy, in eV", "methods_and_checks": ["Plane-wave PAW DFT on slabs in the DFT code, with no zero-point terms. A learned potential proposed the structures, r²SCAN+rVV10 converged them, and any other method is a single point on those. This sort of step missed our check against measurements. Against 4 measured apparent activation energies, of silanes with silica's OH and of water with Al–CH₃, with zero-point terms added, r²SCAN+rVV10 was off by 0.27 eV on average (31% of their mean size), and too low in 2. On the same structures the error was 0.26 eV (30%) in HSE06-D3(BJ), 0.28 eV (33%) in rev-vdW-DF2, 0.48 eV (56%) in RPBE. Of 5 differences over 0.3 eV between those cases, r²SCAN+rVV10 had the right sign in 3, and was off by 0.45 eV (55%) on average. One reference was measured in supercritical CO₂, and one is our slope through two measured rates. No barrier of a metal precursor, or on a nitride, was checked. As a rough test of energies, one molecule's ligand exchanges in r²SCAN+rVV10 released this share of a whole cycle's measured heat, which includes the film's condensation: 72% for Al₂O₃. RPBE has no dispersion term, so can put a state that dispersion binds, as it does a large adsorbed molecule, far too high. The methods' agreement is therefore also counted without it. A value “on a cluster” is a hybrid's on the slab, corrected to the named method on a cluster that is cut from it, and so isn't independent of that hybrid's."], "members": [{"member": "Al (monomer)", "note": "In RPBE another of its products lies lower.", "r²SCAN+rVV10": -2.06, "HSE06-D3(BJ)": -2.13, "rev-vdW-DF2": -1.81, "RPBE": -0.61, "ωB97M-V": -2.1}, {"member": "Ga", "note": "In RPBE another of its products lies lower.", "r²SCAN+rVV10": -1.2, "HSE06-D3(BJ)": -1.25, "rev-vdW-DF2": -0.95, "RPBE": 0.28, "ωB97M-V": -1.21}], "agreement": {"margin": 0.03, "all methods but RPBE": {"on_each_member's_sign": {"agree": 2, "disagree": 0}, "on_each_pair's_order": {"agree": 1, "disagree": 0}}, "all methods": {"on_each_member's_sign": {"agree": 1, "disagree": 1}, "on_each_pair's_order": {"agree": 1, "disagree": 0}}, "HSE06-D3(BJ) against r²SCAN+rVV10": {"on_each_member's_sign": {"agree": 2, "disagree": 0}, "on_each_pair's_order": {"agree": 1, "disagree": 0}, "mean_difference": -0.06, "mean_absolute_difference_as_percent_of_the_mean_size": 3.7, "mean_absolute_difference_in_changes_between_members_as_percent_of_their_mean_size": 2.3}, "rev-vdW-DF2 against r²SCAN+rVV10": {"on_each_member's_sign": {"agree": 2, "disagree": 0}, "on_each_pair's_order": {"agree": 1, "disagree": 0}, "mean_difference": 0.25, "mean_absolute_difference_as_percent_of_the_mean_size": 15.3, "mean_absolute_difference_in_changes_between_members_as_percent_of_their_mean_size": 0.0}, "ωB97M-V against r²SCAN+rVV10": {"on_each_member's_sign": {"agree": 2, "disagree": 0}, "on_each_pair's_order": {"agree": 1, "disagree": 0}, "mean_difference": -0.025, "mean_absolute_difference_as_percent_of_the_mean_size": 1.5, "mean_absolute_difference_in_changes_between_members_as_percent_of_their_mean_size": 3.5}, "RPBE against r²SCAN+rVV10": {"on_each_member's_sign": {"agree": 1, "disagree": 1}, "on_each_pair's_order": {"agree": 1, "disagree": 0}, "mean_difference": 1.47, "mean_absolute_difference_as_percent_of_the_mean_size": 89.9, "mean_absolute_difference_in_changes_between_members_as_percent_of_their_mean_size": 3.5}}}]}